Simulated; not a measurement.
{"formula": "LaPO4", "space_group": "P2_1/c", "property": "an insulator's gap by self-consistent GW, with excitons in the screening", "method": {"name": "QSGW with the vertex, starting from the crystal as relaxed in r²SCAN", "program": "VASP 6.6.1; our DFT code", "as_run": ["QSGW with the vertex, by VASP on top of our DFT code's G₀W₀, on the structure that r²SCAN relaxed in our DFT code, without spin–orbit coupling or phonons. Starting from HSE06, the levels and orbitals are iterated in both G and the screening, first plainly and then with the attraction between electrons and holes in the screening."], "in_general": "Quasiparticle self-consistent GW, with a vertex that adds the attraction between electrons and holes to its screening, and so removes most of plain QSGW's excess. A like method missed measured gaps by 0.3 eV on average over 101 crystals (Großmann and colleagues, 2025). Spin–orbit coupling and phonons, which both narrow gaps, are left out. Our DFT code calculates the first step and VASP the further cycles. Our own scripts extrapolate the first step in plane waves and k-points, add the cycles' change, corrected for their coarse mesh, and interpolate onto denser bands.", "caveats": ["The vertex's step is from 4 k-points, with 76 filled bands and 32 empty ones. The numerical error is about ±1.56 eV, its largest part from the vertex's bands and cycles."]}, "notes": ["QSGW with the vertex, by VASP on top of our DFT code's G₀W₀, on the structure that r²SCAN relaxed in our DFT code, without spin–orbit coupling or phonons. Starting from HSE06, the levels and orbitals are iterated in both G and the screening, first plainly and then with the attraction between electrons and holes in the screening.", "The attraction between electrons and holes makes the electrons screen more strongly, and that is what narrows the gap."], "values": {"band_gap_by_QSGW_with_the_vertex_in_eV": null, "least_direct_gap_by_QSGW_with_the_vertex_in_eV": null}, "structure": {"cell": {"a": 6.511, "b": 7.098, "c": 8.299, "beta": 126.42}, "sites": [["La", "4e", 0.1818, 0.16, 0.2826], ["P", "4e", 0.3078, 0.6637, 0.1953], ["O", "4e", 0.1172, 0.6694, 0.6194], ["O", "4e", 0.1959, 0.5078, 0.2507], ["O", "4e", 0.3292, 0.6074, 0.0264], ["O", "4e", 0.4187, 0.215, 0.1291]], "relaxed_in": "r²SCAN", "starting_structure": "a measured one from the Crystallography Open Database"}, "notes_on_the_results": {"notes": ["Band gap by QSGW with the vertex: not settled. It is roughly 9.7 eV, but the error is too large to count it.", "Between the two edge states HSE06 gives a gap of 7.57 eV, one step of GW from it gives 10.18, QSGW gives 9.92 and QSGW with the vertex gives 9.69."]}, "run_times": {"this_calculation": ["Our DFT code, G₀W₀@HSE06 quasiparticle energies with their ground state (24 atoms, 8 k-points, 781 bands, 100 eV screening cutoff): 2.0 h on 4 vCPUs (AMD EPYC).", "Our DFT code, G₀W₀@HSE06 quasiparticle energies with their ground state (24 atoms, 20 k-points, 781 bands, 100 eV screening cutoff): 37 min on 16 vCPUs (Intel Xeon).", "Our DFT code, G₀W₀@r²SCAN quasiparticle energies with their ground state, 3 runs (24 atoms, 2 k-points): from 75 s (781 bands, 100 eV screening cutoff) to 9.0 min (1,565 bands, 165 eV screening cutoff) on 4 vCPUs (Intel Xeon), summing to 13 min.", "Our DFT code, G₀W₀@r²SCAN quasiparticle energies with their ground state (24 atoms, 2 k-points, 3,018 bands, 260 eV screening cutoff): 26 min on 16 vCPUs (Intel Xeon).", "Our DFT code, r²SCAN single point with band energies, 2 runs (24 atoms, 36 k-points): 8 s (bands at 2 k-points) and 21 s (bands at 8 k-points) on 4 vCPUs."]}}